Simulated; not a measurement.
{"property": "core-level binding energies and their shifts (XPS)", "surface": "hydroxylated α-Al₂O₃(0001), with 15.3 bridging OH per nm²", "species": "What this step leaves on the surface.", "step": "Later ligand exchange, on hydroxylated α-Al₂O₃(0001), with 15.3 bridging OH per nm²: first Hf(NEtMe)₄ binds at O–H and loses NEtMe as HNEtMe; then the grafted group loses NEtMe as HNEtMe to another O–H; and in this step the grafted group loses NEtMe as HNEtMe to another O–H", "equation": "O–H* + (O)₂Hf(NEtMe)₂* → (O)₃Hf(NEtMe)* + HNEtMe", "notation": "A star marks what is bound to the surface. The atoms before a grafted atom count the surface's hydrogens that its ligands have taken, and it may be bonded to more. NEtMe is ethylmethylamido.", "molecules": ["Hf(NEtMe)₄, tetrakis(ethylmethylamido)hafnium (TEMAH)", "HNEtMe, ethylmethylamine"], "structure_from": "r²SCAN+rVV10 in our DFT code relaxed it, after a search with a learned potential. In that functional the step's energy is +0.10 eV, where a negative one is downhill. That doesn't show that the step occurs, and the product may have lower forms.", "series": ["Core levels after a step on several surfaces: first Hf(NEtMe)₄ binds at X–H and loses NEtMe as HNEtMe; then the grafted group loses NEtMe as HNEtMe to another X–H; and in this step the grafted group loses NEtMe as HNEtMe to another X–H, changing the surface", "Core levels after a step on hydroxylated α-Al₂O₃(0001), with 15.3 bridging OH per nm²: first M(NEtMe)₄ binds at O–H and loses NEtMe as HNEtMe; then the grafted group loses NEtMe as HNEtMe to another O–H; and in this step the grafted group loses NEtMe as HNEtMe to another O–H, changing the central atom M", "Core levels after a step on hydroxylated α-Al₂O₃(0001), with 15.3 bridging OH per nm²: first HfL₄ binds at O–H and loses L as HL; then the grafted group loses L as HL to another O–H; and in this step the grafted group loses L as HL to another O–H, changing the ligand L", "Core levels after a step on hydroxylated α-Al₂O₃(0001), with 15.3 bridging OH per nm²: Hf(NEtMe)₄ loses one NEtMe after another, the first as it arrives from the gas, changing the number of ligands already lost"], "slab": "The slab was cut from the bulk crystal, with 4 Al–O₃–Al layers, of which the lowest is held. Each outer Al was replaced by three H. Its back is bare and relaxed. Here its cell has 49 Al, 84 O, 26 H, Hf, 3 C and N in all, on 1.37 nm², which makes 0.73 of the added species per nm².", "definition": "A binding energy is the energy that takes one electron out of that atom's core shell, with the other electrons relaxed and the nuclei held, as in the main line of an X-ray photoelectron spectrum (XPS). It counts from the clean face's vacuum level, with the substrate's own lines held where they are on the clean face, as spectra are aligned in practice. A measured spectrum counts from the sample's Fermi level, and so lies several eV lower, so it's the distances between the lines here, the substrate's included, that compare with one. A shift is this line less the other, so that a positive one is a higher binding energy. Its initial-state part is the change in the depth of the shell's Kohn–Sham level without a hole, and its final-state part is the rest, which is negative where the hole is better screened. Satellites, multiplets and vibrations are left out.", "method": "Plane-wave PAW DFT in VASP 6.6.1, in r²SCAN, HSE06 and PBEsol, all on that one structure, with a cutoff of 450 eV, real-space projectors, Gaussian smearing of 0.05 eV, the Γ point, and the Coulomb kernel cut off across the vacuum. The PAW files are Al_GW, O, H, Hf_sv_GW, C and N_GW. Each energy is the difference of two self-consistent total energies, with and without the hole (ΔSCF). The hole is spherical and has no spin, and the rest of the core is frozen. The runs have no spin. The electron leaves the slab. Our own classical correction turns the thin slab, with a hole in every cell, into a thick solid with one hole. It treats the hole as a charge in a layered dielectric (after Komsa and Pasquarello, Phys. Rev. Lett. 110, 095505, 2013), whose permittivity is the slab's own answer to a field in r²SCAN. With a hole the bands' fillings are held, with few or no empty bands, so VASP's warnings of too few bands and of their order are expected. The energy is minimised until a step gains under 3 meV, or for at most 16 steps (twice, if those still gain over 30), in PBEsol from the ground state's orbitals, and then in each other functional from the last one's. That aims at the state which grows out of the ground state, though where the hole pulls an empty level down, electrons can drift into it. Charges are Bader's, from critic2, and count the hole's own. They're only a rough guide to a shift, since a hole makes its atom's basin swell, and the border between two atoms of one element moves easily. So a species' gain of Bader electrons overstates what the hole draws from the slab, most of all where its atom is bonded to the surface. A bond here is a distance within about 0.4 Å of the sum of two covalent radii.", "scale": "The calculation gives only differences, so each functional is made to match one measured line of each element, which no shift depends on: Hf 4f7/2 at 14.2 eV from the Fermi level in hafnium (as given by the X-Ray Data Booklet), with HSE06 made to match r²SCAN on HfCl4 gas instead; N 1s at 405.52 eV in NH3 gas (as given by Jana and Herbert, 2023); C 1s at 290.84 eV in CH4 gas (as given by Wang and Chong, 2025); O 1s at 539.9 eV in H2O gas (as given by Ozaki et al., 2016); Al 2p3/2 at 72.7 eV from the Fermi level in aluminium (as given by Preobrajenski et al., 2021), with HSE06 made to match r²SCAN on AlCl3 gas instead. ", "known_errors": "Our lab check was on OH, water and small molecules on oxides, half of them on TiO₂. r²SCAN missed 14 measured shifts between two lines of one element in one sample by 0.30 eV on average, or 11% of their mean size (HSE06 by 0.31 eV and PBEsol by 0.29 eV), and by 1.1 at most, and had the right sign in 14 of the 14 of 0.2 eV or more. It missed 4 distances between lines of unlike elements by 0.34 eV on average, or 0.16% (HSE06 by 0.26 eV and PBEsol by 0.53 eV), and by 0.5 at most. That met our own marks. It had no case like this one, with such a species on this sort of substrate, so these values' errors may be larger. A transition metal's own line in a compound is less sure: r²SCAN missed 6 measured shifts of Ti, Cr, Fe and Co between gases by 0.45 eV on average, or 18% (HSE06 by 0.30 eV). The scale of Hf and Al is set in a metallic crystal, and carries over to other materials less well. On such scales r²SCAN's binding energies of gases were off from measurements by -0.1 to +0.1 eV for Sn, -1.2 to -0.3 eV for Ti, -1.1 to -0.3 eV for Cr, +0.3 to +0.4 eV for Fe and +0.2 to +0.9 eV for Co (at most 0.3%), and no other element was tested. A distance between such a line and another element's has that error too, and shifts between like compounds should be surer. On the molecules by which we chose the PAW files, r²SCAN's shifts differed on average from those of all-electron PySCF, whose whole core relaxes, by 0.04 eV for Hf (2%; 3 molecules; 0.25 eV in the final-state part alone), 0.04 eV for N (1%; 8 molecules; 0.02 eV in the final-state part alone), 0.05 eV for C (1%; 10 molecules; 0.03 eV in the final-state part alone), 0.03 eV for O (2%; 8 molecules; 0.05 eV in the final-state part alone) and 0.15 eV for Al (6%; 6 molecules; 0.09 eV in the final-state part alone). In tests on a few insulators and semiconductors, a line moved by 0.03 eV on average and 0.16 at most with the holes twice as far apart, at the same coverage (21 holes, in PBEsol); by 0.03 eV on average and 0.10 at most with a thicker slab (9 holes, in PBEsol); by 0.01 eV on average and 0.08 at most with a finer k-mesh (15 holes, in PBEsol); by 0.03 eV on average and 0.13 at most with a cutoff of 600 eV and exact projectors (9 holes, in r²SCAN). Between our thin slabs of one compound, the distance of the substrate's own lines from each other varies by up to about 0.4 eV (0.7 in SrTiO₃). No shift of a surface species from a free molecule was checked against measurements, and such a one also has the error of the face's vacuum level. The lines are for this coverage, and include the field of the species in the other cells. In three PBEsol tests outside metals, a quarter of the coverage moved a line by 0.14 to 0.37 eV, or 14 to 27% of the species' change to the vacuum level. A line also depends on its structure: bonds 0.02 Å shorter moved one molecule's Hf 4f by 0.22 eV.", "substrate": {"about": "Its own lines are of a hole on one atom near the clean slab's middle, which is only 4 Å under its outermost atoms, moved by their initial-state shifts to the mean of that element's atoms there.", "binding_energy_eV": {"Al 2p3/2": {"r²SCAN": 77.52, "HSE06": 77.42, "PBEsol": 77.28}, "O 1s": {"r²SCAN": 534.24, "HSE06": 534.16, "PBEsol": 534.34}}, "standard_deviation_of_those_atoms'_levels_in_r²SCAN_eV": {"Al": 0.13, "O": 0.04}, "electronic_permittivity_in_the_slab's_middle_in_r²SCAN": 3.2, "change_of_the_vacuum_level_from_the_clean_face's_in_r²SCAN_eV": 0.35}, "lines": [{"line": "Hf 4f7/2", "atom": "Hf1", "which_is": "Hf in C3H8HfN, bonded to N, and to 3 O of the surface", "atoms_like_it_with_itself": 1, "bond_lengths_ang": {"N": [2.06], "surface O": [1.92, 1.93, 1.93]}, "height_over_the_clean_face's_outermost_heavy_atom_ang": 0.8, "binding_energy_eV": {"r²SCAN": 19.61, "HSE06": 19.59, "PBEsol": 19.32}, "shifts": [{"from": "free Hf(NEtMe)4's Hf bonded to 4 N", "eV": {"r²SCAN": -0.52, "HSE06": -0.54, "PBEsol": -0.54}, "initial-state_part_in_r²SCAN_eV": -0.26, "final-state_part_in_r²SCAN_eV": -0.26}], "in_r²SCAN": {"bader_charge_without_and_with_the_hole_e": [2.5, 2.62], "species'_gain_of_bader_electrons_with_the_hole": 0.57, "correction_for_the_hole's_images_already_included_eV": 2.38}}, {"line": "N 1s", "atom": "N2", "which_is": "N in C3H8HfN, bonded to 2 C and Hf", "atoms_like_it_with_itself": 1, "bond_lengths_ang": {"C": [1.45, 1.45], "Hf": [2.06]}, "height_over_the_clean_face's_outermost_heavy_atom_ang": 2.9, "binding_energy_eV": {"r²SCAN": 401.64, "HSE06": 401.7, "PBEsol": 401.78}, "shifts": [{"from": "free Hf(NEtMe)4's N bonded to 2 C and Hf", "eV": {"r²SCAN": -1.11, "HSE06": -1.11, "PBEsol": -1.16}, "initial-state_part_in_r²SCAN_eV": -0.61, "final-state_part_in_r²SCAN_eV": -0.5}], "in_r²SCAN": {"bader_charge_without_and_with_the_hole_e": [-1.34, -1.22], "species'_gain_of_bader_electrons_with_the_hole": 0.23, "correction_for_the_hole's_images_already_included_eV": 2.59}}, {"line": "C 1s", "atom": "C3", "which_is": "C in C3H8HfN, bonded to 3 H and N", "atoms_like_it_with_itself": 1, "bond_lengths_ang": {"H": [1.1, 1.1, 1.1], "N": [1.45]}, "height_over_the_clean_face's_outermost_heavy_atom_ang": 3.5, "binding_energy_eV": {"r²SCAN": 289.8, "HSE06": 289.84, "PBEsol": 289.74}, "shifts": [{"from": "free Hf(NEtMe)4's C bonded to 3 H and N (the mean of 4 such atoms, at 290.79 eV in r²SCAN, which lie from 290.73 to 290.92)", "eV": {"r²SCAN": -0.98, "HSE06": -0.97, "PBEsol": -1.02}, "initial-state_part_in_r²SCAN_eV": -0.49, "final-state_part_in_r²SCAN_eV": -0.49}], "in_r²SCAN": {"bader_charge_without_and_with_the_hole_e": [0.36, -0.75], "species'_gain_of_bader_electrons_with_the_hole": 0.16, "correction_for_the_hole's_images_already_included_eV": 2.67}}, {"line": "C 1s", "atom": "C4", "which_is": "C in C3H8HfN, bonded to 2 H, N and C", "atoms_like_it_with_itself": 1, "bond_lengths_ang": {"H": [1.1, 1.1], "N": [1.45], "C": [1.52]}, "height_over_the_clean_face's_outermost_heavy_atom_ang": 3.9, "binding_energy_eV": {"r²SCAN": 289.82, "HSE06": 289.87, "PBEsol": 289.81}, "shifts": [{"from": "free Hf(NEtMe)4's C bonded to 2 H, N and C", "eV": {"r²SCAN": -0.99, "HSE06": -0.99, "PBEsol": -1.03}, "initial-state_part_in_r²SCAN_eV": -0.46, "final-state_part_in_r²SCAN_eV": -0.53}], "in_r²SCAN": {"bader_charge_without_and_with_the_hole_e": [0.45, -0.71], "species'_gain_of_bader_electrons_with_the_hole": 0.15, "correction_for_the_hole's_images_already_included_eV": 2.71}}, {"line": "C 1s", "atom": "C5", "which_is": "C in C3H8HfN, bonded to 3 H and C", "atoms_like_it_with_itself": 1, "bond_lengths_ang": {"H": [1.09, 1.09, 1.1], "C": [1.52]}, "height_over_the_clean_face's_outermost_heavy_atom_ang": 3.2, "binding_energy_eV": {"r²SCAN": 289.09, "HSE06": 289.12, "PBEsol": 289.06}, "shifts": [{"from": "free Hf(NEtMe)4's C bonded to 3 H and C", "eV": {"r²SCAN": -1.01, "HSE06": -1.0, "PBEsol": -1.05}, "initial-state_part_in_r²SCAN_eV": -0.39, "final-state_part_in_r²SCAN_eV": -0.62}], "in_r²SCAN": {"bader_charge_without_and_with_the_hole_e": [0.0, -1.12], "species'_gain_of_bader_electrons_with_the_hole": 0.12, "correction_for_the_hole's_images_already_included_eV": 2.64}}, {"line": "O 1s", "atom": "O6", "which_is": "surface O bonded to 2 Al, and to Hf of the species", "atoms_like_it_with_itself": 3, "bond_lengths_ang": {"Al": [1.8, 1.92], "species Hf": [1.93]}, "height_over_the_clean_face's_outermost_heavy_atom_ang": 0.0, "binding_energy_eV": {"r²SCAN": 534.21, "HSE06": 534.17, "PBEsol": 534.33}, "shifts": [{"from": "the substrate's own line", "eV": {"r²SCAN": -0.03, "HSE06": 0.02, "PBEsol": -0.01}, "initial-state_part_in_r²SCAN_eV": 0.04, "final-state_part_in_r²SCAN_eV": -0.07}], "in_r²SCAN": {"bader_charge_without_and_with_the_hole_e": [-1.46, -0.85], "range_of_the_like_atoms'_initial-state_shifts_from_this_one_eV": [-0.18, 0.05], "correction_for_the_hole's_images_already_included_eV": 2.27}}], "agreement_of_the_functionals": {"shifts_whose_sign_they_agree_on": 5, "shifts_whose_sign_they_disagree_on": 0, "other_shifts_within_0.1_eV_of_zero_in_one_or_more": 1, "their_mean_span": "0.04 eV, or 5% of the shifts' mean size"}, "clean_face's_top_atoms'_binding_energies_in_r²SCAN_eV": ["O bonded to H and 2 Al, 0.0 Å deep: 535.89", "O bonded to 4 Al, 2.2 Å deep: 534.48"], "structure": {"about": "In Å, with z along the outward normal. The atoms with lines are numbered, and the rest of the species and the slab's nearest atoms follow.", "cell_ang": [[12.576, 0.0, 0.0], [-6.288, 10.891, 0.0], [0.0, 0.0, 22.0]], "atoms": ["Hf1 0.00 0.00 0.00", "N2 -0.01 -0.03 2.06", "C3 -1.32 -0.02 2.70", "C4 1.06 0.02 3.03", "C5 2.43 0.05 2.36", "O6 -1.33 -1.13 -0.83", "H 3.22 0.11 3.10", "H 2.51 0.92 1.70", "H 2.60 -0.84 1.75", "H 0.95 0.91 3.67", "H 1.01 -0.85 3.71", "H -1.46 0.87 3.33", "H -1.48 -0.90 3.34", "H -2.11 -0.01 1.95", "Al -0.92 -2.62 -1.75", "Al -2.68 -0.55 -2.06", "O 1.60 -0.62 -0.85", "O -0.23 1.71 -0.87", "H -3.68 -1.13 0.00", "O -2.78 0.93 -0.79", "O -2.27 -2.14 -3.00", "O -3.87 -1.48 -0.88", "H 4.38 0.19 -0.01", "O 0.23 -1.67 -3.00", "O -2.02 -3.77 -0.87", "O 0.64 -3.06 -0.90", "O -1.50 0.60 -3.00", "O 2.30 2.02 -0.86", "H -1.65 -4.03 -0.02", "H 0.95 -2.97 0.00", "H 3.90 -2.01 -0.78", "H 3.06 2.63 -0.82", "Al -1.74 2.09 -1.76", "O 3.18 -2.66 -0.85", "O 4.23 0.02 -0.94", "H -3.57 1.44 -0.58", "Al 2.70 0.49 -1.76", "O 1.32 0.98 -3.02"]}, "run_times": ["the ground state of a slab in VASP, in PBEsol and then r²SCAN and then HSE06, with its answer to a field (164 atoms): 2,011 s on 16 vCPUs (AMD EPYC).", "a core hole of a slab in VASP, in PBEsol and then r²SCAN and then HSE06, 6 runs (164 atoms): 1,041 to 1,588 s each on 16 vCPUs (AMD EPYC, Intel Xeon)."]}